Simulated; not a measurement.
{"step": "RhCl(CO)2* + O* → RhCl(CO)* + CO2*", "covered_by": "O*, 8 in the cell, or 7.5 a nm²", "face": "Rh(211)", "about": "Part of a network of reactions for the thermal atomic layer deposition of Rh on itself. The slab was cut from the crystal at rev-vdW-DF2's lattice (a = 3.811 Å), and is 8.4 Å thick, with its lowest 50% of atoms held. It has (111) terraces three atoms wide, between (100) steps. In rev-vdW-DF2's tests of this slab with Cl, CO and an adatom, a finer k-mesh than the energies' moved an energy of adsorption by up to 0.02 eV (1.3%), a wider cell (where the site was the same) by 0.006 eV (0.4%), and more held layers by 0.03 eV (1.7%), where the percentages are of those energies' mean size. The clean slab has no moment in rev-vdW-DF2, but r²SCAN+rVV10 has a magnetic state that is 2 meV an atom lower, which isn't used.", "method": "Plane-wave PAW DFT in our DFT code. rev-vdW-DF2 made the structures and vibrations, from starts that learned potentials proposed, and r²SCAN+rVV10, optB88-vdW and RPBE are single points on those structures. optB88-vdW is close kin to rev-vdW-DF2, so their agreement shows little. RPBE has no dispersion, so it binds large fragments too weakly, to the slab and to each other. A star marks what is adsorbed. Energies are electronic, with no zero-point energy unless they say so. PET-MAD ran with D3 dispersion. The slab is Rh72, with its lowest 36 atoms held, in a cell of 1.07 nm² by 25 Å, with a dipole correction. Its k-mesh is 2×2 shifted for structures and 3×3 for energies, which are extrapolated from a Gaussian smearing of 0.2 eV. Each energy had a search for lower electronic states. rev-vdW-DF2's also tested for a magnet, and the other methods have spin only where it found one. In a bond or a structure the slab's atoms are marked (s) and the layer's (l), and z is from the slab's highest atom under the layer alone. Atoms count as bonded within 1.22 times the sum of their covalent radii plus 0.1 Å, and hollows of different stacking aren't told apart. Wavenumbers are with the slab held still, so by the reduced mass the stretch of a bond to one of its atoms is too low, by up to about half where that atom is much the lighter. The layer is held still too, so the stretch of a heavy atom's bond to one of its light atoms can be several times too low. The layer's copies are spectators, and whatever the equation names is added to them. Every structure has that same count, which stay whole on the slab but are arranged anew, and its energy is taken against the layer alone, as its own search arranged it, which needn't be the lowest way. What is added can squeeze the spectators into the rest of a small cell, which can cost more than on a wide face at this coverage. Only a metal atom that is added, bare or in a complex, may bond to spectators, and not if one of its ligands is their like. Any other bond to one counts as another species, and so as another step. Whether such a layer would form, or last at a process's temperature, isn't tested here. Each reactant and product is at its lowest found, in a cell of its own with the whole layer. But RhCl(CO)2* was sought by landing the free molecule, so a lower form may lie behind a barrier. A path may pass through such a form, and the values still count from the given one.", "the_layer_alone_in_rev-vdW-DF2": {"copies_by_their_bonds": {"O to 3 Rh": 8}}, "search": "The learned potential PET-MAD began 18 scans and 40 guesses with the bonds half made, tried tops in 80 further arrangements of the spectators, and refined the lowest. DFT tried 2 of its lowest paths, and a lower one may exist. Moves between sites, of the spectators too, are taken to be faster than the step.", "known_errors": ["Against 15 barriers of small molecules on Ru, Rh, Ir and NiAl, derived from measurements (three are those of functionals that match molecular beams, one of them RPBE), the mean absolute error was 0.41 eV (46% of the mean size) in rev-vdW-DF2, 0.50 (55%) in r²SCAN+rVV10, 0.35 (39%) in optB88-vdW and 0.16 (18%) in RPBE. On average rev-vdW-DF2 put the 7 from the gas 0.56 eV (77%) too low, the 5 splittings on the surface 0.29 eV (31%) too low and the 3 recombinations 0.28 eV (22%) too high. In rev-vdW-DF2, 29 differences between them of over 0.2 eV (0.87 on average) were 58% off, and 86% had the right sign. So rev-vdW-DF2 missed our pass mark (0.2 eV and 25%, with differences under 50% off and 85% right in sign). RPBE met it. Trends between faces are barely tested. No measured case had a halogen, a precursor or a large ligand, or was on Mo or a silicide.", "In all 26 whole reactions that were checked against tabulated enthalpies (of metal halides, carbonyls and RuO₄), all four methods put the way from the gaseous precursor to the film too far uphill, by a mean 1.6 to 1.9 eV a molecule (47% to 57% of the mean size). Their spread doesn't show this error, and how it's shared among the steps is unknown.", "That check is of clean faces. Among spectators only two values were checked, water's binding among O on Ru and CO's barrier to burning among O on Rh (with 0.44 of a layer, against the measured 0.5), and the mean absolute error was 0.18 eV (20% of the mean size) in rev-vdW-DF2, 0.33 (37%) in r²SCAN+rVV10, 0.18 (21%) in optB88-vdW and 0.27 (30%) in RPBE. These are too few for a pass.", "A lower arrangement may exist. A fragment that is no step's reactant has seldom had such a start.", "Of 161 random states and tops on covered faces, a search twice as long from another seed found one lower by over 0.1 eV for 29 (18%), by 1.12 eV at most, and only a higher one for 25. It found one for 1 of the 2 that had none.", "In 14 random cases with no spin in the narrower cells, VASP's r²SCAN+rVV10 gave the saddles' heights over their two ends within 0.008 eV of this program's on average (1.0% of their mean size), and 0.04 eV at worst."], "outcome": "The top is a saddle that was converged on DFT's forces, with a negative curvature along its mode. DFT relaxations from its two sides gave the structures before and after it. Those could stop at 0.05 eV/Å, so either may be a shelf and no true minimum.", "top_above_the_reactants_eV": {"covered": {"rev-vdW-DF2": 1.7, "r²SCAN+rVV10": 1.76, "optB88-vdW": 1.73, "RPBE": 1.87, "range": "0.17 eV, 10% of their mean size (0.06 eV without RPBE)"}, "clean": {"rev-vdW-DF2": 1.18, "r²SCAN+rVV10": 1.24, "optB88-vdW": 1.16, "RPBE": 1.25}}, "rise_of_the_top_from_the_clean_face_eV": {"rev-vdW-DF2": 3.08, "r²SCAN+rVV10": 3.17, "optB88-vdW": 3.15, "RPBE": 3.37, "range": "0.29 eV, 9% of their mean size (0.09 eV without RPBE)", "signs": "agree"}, "rates": {"about": "By transition-state theory, at kT/h over the highest in free energy of the top and the two sides, with no tunnelling, diffusion or count of equivalent paths. Where two fragments meet, a constant is per site, and is to be multiplied by both coverages. The adsorbate's atoms vibrate harmonically on a rigid slab, with imaginary modes and those under 50 cm⁻¹ raised to that, which understates the entropy of what is loosely bound. They leave out the layer's own vibrations and the entropy of its arrangements. The products apart have no energy here, so no rise to them is counted.", "°C": [200, 300, 400], "forward": {"rev-vdW-DF2_zero_point_change_to_the_top_eV": -0.04, "rev-vdW-DF2_prefactor_over_the_top_at_300_°C_per_s": "1.9e+13", "log10_rate_constant_per_s": {"rev-vdW-DF2": [-4.6, -1.4, 0.8], "r²SCAN+rVV10": [-5.1, -1.9, 0.4], "optB88-vdW": [-4.8, -1.6, 0.6], "RPBE": [-6.3, -2.8, -0.4], "range": [1.7, 1.4, 1.2], "range_without_RPBE": [0.5, 0.5, 0.4]}}}, "in_rev-vdW-DF2": {"apart": {"RhCl(CO)2*": "Rh to 4 Rh; C to 1 Rh (×2); Cl to 2 Rh; Rh to a spectator's O", "O*": "O to 3 Rh", "CO2*": "no bond to the slab"}, "along_the_path": {"before": {"eV_against_the_top_on_the_structures_mesh": -0.94, "parting_Rh1–C2_Å": 1.87, "forming_C2–O7_Å": 3.14, "bonded": "Rh to 5 Rh; C to 1 Rh; Cl to 1 Rh; O to 3 Rh"}, "top": {"eV_against_the_top_on_the_structures_mesh": 0.0, "parting_Rh1–C2_Å": 1.96, "forming_C2–O7_Å": 1.82, "bonded": "Rh to 5 Rh; C to 1 Rh; Cl to 1 Rh; O to 2 Rh"}, "after": {"eV_against_the_top_on_the_structures_mesh": -1.63, "parting_Rh1–C2_Å": 3.89, "forming_C2–O7_Å": 1.17, "bonded": "Rh to 5 Rh; C to 1 Rh; Cl to 1 Rh"}}, "at_the_top": {"bonds_to_the_slab_Å": {"Rh1–Rh(s)": [2.55, 2.61, 2.61, 2.8, 2.85], "C4–Rh(s)": [2.07], "Cl6–Rh(s)": [2.42], "O7–Rh(s)": [2.02, 2.03]}, "own_bonds_Å": {"Rh1–C2": 1.96, "C2–O3": 1.16, "Rh1–C4": 1.97, "C4–O5": 1.17, "Rh1–Cl6": 2.37}, "bader_charge_e": -0.76, "bader_charges_e": {"Rh1": 0.4, "C2": 1.12, "O3": -1.07, "C4": 0.88, "O5": -1.06, "Cl6": -0.31, "O7": -0.72}, "work_function_eV": {"the_layer_alone": 5.71, "with_it": 6.41}, "wavenumbers_cm-1": "364i 60 75 84 95 143 151 182 204 208 255 290 304 357 367 408 434 466 563 1862 1900", "to_the_nearest_spectators_Å": ["C4–O(l) 3.00", "C4–O(l) 3.02", "Cl6–O(l) 3.07"], "structure_Å": "Rh1 0.00 0.00 0.66; C2 1.33 -1.17 1.49; O3 1.64 -1.67 2.50; C4 0.91 1.65 1.24; O5 1.23 2.22 2.21; Cl6 -1.80 0.24 2.18; O7 2.67 -1.45 0.28; Rh(s) -1.38 0.99 -1.63; Rh(s) 0.66 -0.68 -1.71; Rh(s) 1.06 1.88 -0.82; Rh(s) -0.65 -2.40 -0.14; Rh(s) -2.68 -0.56 0.07; Rh(s) 2.71 -2.39 -1.52; Rh(s) 3.11 0.15 -0.88; O(l) 3.83 1.16 0.74; O(l) -0.26 4.40 0.79; O(l) -2.40 -2.42 0.77"}}, "notes": ["CO2* is bound differently on the clean face (O to 1 Rh; C to 3 Rh; O to 2 Rh), so the two faces' values are of unlike states."], "doubts": ["Some of these results are doubtful; see the notes after them."], "notes_on_the_results": {"doubts": ["In rev-vdW-DF2 2 of 5 starts of RhCl(CO)2* on the clean face didn't stay as they were. The lowest of those became Rh(CO)2* + Cl*, 0.30 eV below the given state, which may be short-lived.", "On PET-MAD 28 of 112 starts of RhCl(CO)2* on the clean face broke up, so it may split as it lands. Its state is only the lowest that stayed whole.", "On the clean face, past the top the new bond has formed, but the products are still joined. DFT didn't follow the rest of the way, so the barrier may be too low."]}, "run_times": ["a search for a fragment's layers with the learned potential PET-MAD (97 atoms): 5,657 s on 16 vCPUs (AMD EPYC).", "anneals by molecular dynamics, and relaxations with a learned potential, and not DFT (80 atoms): 47 s on one shared H100.", "relaxations with a learned potential, and not DFT (80 atoms): 1 s on one shared H100.", "rev-vdW-DF2 relaxation of a slab in our DFT code, 5 runs (80 atoms): 62 to 134 s each on 16 vCPUs (AMD EPYC).", "rev-vdW-DF2 single point on a slab in our DFT code, with a search for lower electronic states, 3 runs (80 to 87 atoms): 40 to 693 s each on 16 vCPUs (AMD EPYC, Intel Xeon).", "a search for a fragment's poses with the learned potential PET-MAD (78 atoms): 1,270 s on 16 vCPUs (AMD EPYC).", "a search for a step's saddles with the learned potential PET-MAD, 2 runs (79 to 87 atoms): 3,395 to 4,681 s each on 16 vCPUs (AMD EPYC, Intel Xeon).", "a search for a fragment's poses among spectators with the learned potential PET-MAD (86 atoms): 883 s on 16 vCPUs (Intel Xeon).", "rev-vdW-DF2 search for a saddle and its ends in our DFT code, with the learned potential PET-MAD choosing the steps (87 atoms): 1,031 s on 16 vCPUs (AMD EPYC).", "r²SCAN+rVV10 single point on a slab in our DFT code, with a search for lower electronic states, 2 runs (80 to 87 atoms): 245 to 389 s each on 16 vCPUs (AMD EPYC, Intel Xeon).", "optB88-vdW single point on a slab in our DFT code, with a search for lower electronic states, 2 runs (80 to 87 atoms): 72 to 149 s each on 16 vCPUs (AMD EPYC, Intel Xeon).", "RPBE single point on a slab in our DFT code, with a search for lower electronic states, 2 runs (80 to 87 atoms): 46 to 168 s each on 16 vCPUs (AMD EPYC).", "rev-vdW-DF2 force constants of an adsorbate by finite differences in our DFT code, 2 runs (87 atoms): 465 to 726 s each on 16 vCPUs (AMD EPYC)."]}